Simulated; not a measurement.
{"formula": "Yb5Co4Ge10", "space_group": "P4/mbm", "property": "Bader charges", "method": {"name": "r²SCAN, with Bader's analysis of the density", "program": "our DFT code", "known_error": "In our tests on over 100 crystals, our DFT code's and VASP's mean charges of an element differed by 0.01 e in the median, and by about 0.3 e at most, in perchlorates, where our DFT code's match a calculation with all the electrons."}, "notes": ["Sites are numbered by element in the order of the structure's list, and are given only where an element's atoms differ by 0.05 e or more.", "A Bader charge is not an oxidation state: in a salt it's usually smaller, and in an alloy it also counts how the atoms share the space.", "Our own script averages the atoms' charges, and gives any maximum of the density on a bond between two like atoms of a non-metal or metalloid to those atoms.", "Electrons between the atoms, as in an electride, count as an atom's unless the density has a maximum there.", "The values leave out spin–orbit coupling.", "The remaining notes are on the crystal's structure and ground state.", "r²SCAN binds trivalent Yb too weakly, by about 0.6 eV for each Yb atom beyond its usual error, and divalent YbCl₂ by 0.4, in our tests against measurement. It also puts Yb's filled 4f levels too high, which narrows the gap of a compound of divalent Yb or closes it. r²SCAN puts the magnetic metals Cr, Fe and Co too low in energy beside many of their compounds, so one that has been made can seem unstable, most of all where that element is among its competing phases."], "caution": "The crystal's structure or ground state is in some doubt; see the notes after the results.", "structure": {"cell": {"a": 12.642, "c": 4.166}, "sites": [["Yb", "2a", 0, 0, 0], ["Yb", "4h", 0.111, 0.611, 0.5], ["Yb", "4h", 0.3228, 0.8228, 0.5], ["Co", "8i", 0.025, 0.2446, 0], ["Ge", "4g", 0.4302, 0.9302, 0], ["Ge", "8i", 0.155, 0.8014, 0], ["Ge", "8j", 0.0043, 0.1667, 0.5]], "relaxed_in": "r²SCAN", "starting_structure": "a calculated one from the Materials Project"}, "values": {"mean_charges_e": {"Yb": 1.43, "Co": -0.47, "Ge": -0.53}, "charges_of_unlike_sites_e": {"Yb1": 1.41, "Yb2": 1.47, "Yb3": 1.41, "Ge1": -0.92, "Ge2": -0.51, "Ge3": -0.35}, "mean_basin_volumes_Å3": {"Yb": 15.2, "Co": 14.2, "Ge": 20.0}}, "ground_state": {"method": "r²SCAN", "program": "our DFT code", "energy_above_hull_meV_per_atom": 13, "magnetic_order": "antiferromagnetic", "kind_of_order_is_decided_in_this_method": false}, "notes_on_the_results": {"notes": ["The remaining notes are on the crystal's structure and ground state.", "The magnetic order is undecided, since the lowest states are too close to rank with confidence. DFT often gives a metal weak moments that the real one lacks, so this one's may not be real.", "Spin–orbit coupling takes the ground state's density of states at the Fermi level from 1.08 to 1.58 per eV per atom. So large a change may come from a sharp peak, and is then unreliable.", "Spin–orbit coupling takes the ground state's largest spin moment from 0.36 to 0.22 μB."]}, "run_times": {"this_property": ["Our DFT code, r²SCAN single point with Bader charges, with its SCF unconverged (38 atoms, 144 k-points, spin-polarised): 88 min on 16 vCPUs (Intel Xeon).", "Our DFT code, r²SCAN single point with Bader charges (38 atoms, 144 k-points, spin-polarised): 1.9 h on 32 vCPUs (Intel Xeon).", "Together these used 84 vCPU-hours."]}}